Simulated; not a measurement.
{"formula": "Ca3Zn8Ga", "space_group": "R3m", "property": "optical response and colour of a metal", "method": {"name": "r²SCAN", "program": "dft", "known_error": "In our tests on 21 metals, its reflectance near 633 nm missed the measured one by 4 percentage points in the median, but by 19 to 28 in copper, TiN and AuAl₂, and in an earlier test by 38 in VN."}, "notes": ["The spectrum is that of independent particles, without local fields or spin–orbit coupling. The free electrons' damping isn't calculated, but taken as 0.1 eV. The transitions between bands are smeared by 0.1 eV, and their lifetimes, which would smooth peaks and dips, are left out.", "A reflectance is a flat surface's at normal incidence, and the colour is that of its mirror reflection in daylight. They and ε are means over polarisations. The film is free-standing and has that mean ε, and the sunlight is AM1.5G. The sphere is far smaller than the wavelength, and a value for a range is a mean over photon energy.", "The lowest plasmon is taken as the first energy at which ε₁ rises through zero with an ε₂ under 2, or under 5 if that zero is sharp. The strongest peak of energy loss can lie far higher. Over 8 eV ε₁ often grazes zero, so the plasmon can be many eV wide, and another zero could have counted. Its energy hasn't been tested against measurement."], "structure": {"cell": {"a": 5.42, "c": 26.343}, "sites": [["Ca", "3a", 0, 0, 0], ["Ca", "3a", 0, 0, 0.1266], ["Ca", "3a", 0, 0, 0.5085], ["Zn", "3a", 0, 0, 0.315], ["Zn", "3a", 0, 0, 0.8159], ["Zn", "9b", 0.1659, 0.8341, 0.3977], ["Zn", "9b", 0.1662, 0.8338, 0.8987], ["Ga", "3a", 0, 0, 0.6334]], "relaxed_in": "r²SCAN", "starting_structure": "a calculated one from the Alexandria database"}, "values": {"unscreened_plasma_energy_of_free_electrons_eV": 4.52, "least_unscreened_plasma_energy_over_polarisations_eV": 4.37, "polarisation_of_plasmon_and_onset": "none, as they are those of the mean ε", "lowest_plasmon_eV": 11.91, "interband_onset_eV": null, "reflectance_percent": {"450 nm": 79, "550 nm": 79, "633 nm": 79, "650 nm": 79}, "permittivity_at_633_nm": {"ε1": -25, "ε2": 22}, "interband_ε2": {"0.5 eV": 151, "0.75 eV": 89, "1 eV": 58, "1.25 eV": 44, "1.5 eV": 40, "2 eV": 20, "3 eV": 5.5, "5 eV": 3.7}, "plasmonic_quality_−ε1/ε2_at_633_nm": 1.1, "colour_CIELAB": {"L*": 91, "a*": -1, "b*": 0, "C*": 1}, "sunlight_absorbed_by_an_opaque_piece_percent": 22, "daylight_through_a_10_nm_film_percent": 19, "width_of_hyperbolic_range_eV": 0.0, "absorption_of_a_small_sphere_in_water_um2_per_um3": {"400 to 700 nm": 10, "700 to 1350 nm": 2.5}, "mean_interband_ε2_from_800_to_2500_nm": 70}, "ground_state": {"method": "r²SCAN", "program": "dft", "energy_above_hull_meV_per_atom": 124, "magnetic_order": "none"}, "notes_on_the_results": {"notes": ["The free electrons' plasma energy is 4.52 eV (4.6 across c and 4.4 along c). With the transitions between bands, the lowest plasmon lies at 11.91 eV, where the mean ε₁ rises through zero and ε₂, with the free electrons' part, is 0.46.", "The mean ε₂ of the transitions between bands is already over 1 at 0.3 eV, the lowest energy that is looked at, so no onset is given. A clear window, in which it stays under 1 just above the plasmon, is looked for only where the plasmon lies under 5 eV.", "The absorption of a small sphere of it in water has no strong, clear peak between 0.5 and 5 eV, but rises to 142 μm² per μm³ by 5 eV. The sphere's plasmon needs ε₁ near −3.5 and a small ε₂."]}, "run_times": {"this_property": ["r²SCAN single point with independent-particle optics (12 atoms, 256 k-points, 154 bands, k·p interpolation between the k-points): 79 s on 4 vCPUs (AMD EPYC)."]}}